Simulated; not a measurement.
{"formula": "KLuGeS3", "space_group": "P2_1/m", "property": "effective masses", "method": {"name": "r²SCAN+rVV10 without spin–orbit coupling or phonons, as the bare bands' conductivity masses, averaged over each edge's carriers at 300 K", "program": "The DFT code and BoltzTraP2 26.3.1", "known_error": "In our tests against HSE06 with spin–orbit coupling, r²SCAN's mean masses were 8% off for the electrons of 12 semiconductors and 13% off for the holes of nine, which were mostly too light."}, "notes": ["A carrier's mass is the harmonic mean over directions.", "The distance to the next band is the least at one k-point, among the states within 0.1 eV of the edge.", "Coordinates of k are in the reciprocal axes of the conventional cell.", "The remaining notes are on the crystal's structure and ground state.", "The gap in r²SCAN+rVV10 is typically 20 to 30% too narrow, by our tests."], "values": {"electron_mass_mₑ": 0.5, "electron_masses_by_direction_mₑ": {"along b": 0.18, "at 13° from a": 4.5, "at 13° from the normal to the ab plane": 14}, "electron_density_of_states_mass_mₑ": 1.9, "effective_density_of_conduction_states_at_300_K_per_cm3": 6.6e+19, "conduction_bottom_at": "Γ", "distance_to_the_next_conduction_band_eV": 0.73, "hole_mass_mₑ": 0.97, "hole_masses_by_direction_mₑ": {"along b": 0.41, "along [101]": 1.6, "at 14° from [10−1]": 22}, "hole_density_of_states_mass_mₑ": 3.0, "effective_density_of_valence_states_at_300_K_per_cm3": 1.3e+20, "valence_top_at": "near k = (0.5, 0.11, −0.5)", "distance_to_the_next_valence_band_eV": 0.78}, "structure": {"cell": {"a": 8.083, "b": 3.811, "c": 10.443, "beta": 108.72}, "sites": [["K", "2e", 0.2307, 0.25, 0.2738], ["Lu", "2e", 0.6353, 0.25, 0.1538], ["Ge", "2e", 0.135, 0.25, 0.5595], ["S", "2e", 0.1142, 0.25, 0.7753], ["S", "2e", 0.6045, 0.25, 0.8951], ["S", "2e", 0.6611, 0.25, 0.4185]], "relaxed_in": "r²SCAN+rVV10", "starting_structure": "a calculated one from the Open Quantum Materials Database"}, "ground_state": {"method": "r²SCAN+rVV10", "program": "dft", "energy_above_hull_meV_per_atom": 35, "magnetic_order": "none"}, "run_times": {"this_property": ["r²SCAN+rVV10 single point with band energies, 6 runs (12 atoms, 36 k-points): from 8 s (bands at 55 k-points) to 19 s (bands at 320 k-points) on 16 vCPUs (AMD EPYC), summing to 85 s.", "r²SCAN+rVV10 single point with band energies (12 atoms, 36 k-points, bands at 2 k-points): 11 s on 4 vCPUs (Intel Xeon).", "BoltzTraP2, band interpolation and Boltzmann transport (12 atoms, 2 bands, 615 irreducible k-points): 27 s on 4 vCPUs (AMD EPYC).", "Together these used 25 vCPU-minutes."]}}